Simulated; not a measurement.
{"formula": "BaCaAu4Sn2", "space_group": "R-3m", "property": "Mössbauer parameters", "of": {"nucleus": "197Au"}, "method": {"name": "r²SCAN", "program": "dft", "known_error": "Those of linear gold(I) were 11 to 38% too small, and those of square-planar gold(III) up to 1.9 mm/s off, most of all where the measured one is near zero."}, "notes": ["Spin–orbit coupling is left out, which can move the gradients at and beside Au and Sn. In our tests it moved some heavy elements' by next to nothing, and Bi's in Bi₂Se₃ by over half.", "The line was fitted to shifts from −1.47 to +2.45 mm/s, so one outside that range may be further off."], "caution": "The crystal's structure or ground state is in some doubt; see the notes after the results.", "values": {"sites": {"Au1": {"isomer_shift_mm_per_s": null, "quadrupole_splitting_mm_per_s": -0.61, "Vzz_1e21_V_per_m2": -5.73, "asymmetry": 0, "Vzz_axis": "along c (towards a neighbouring Sn)"}, "Au2": {"isomer_shift_mm_per_s": null, "quadrupole_splitting_mm_per_s": 2.55, "Vzz_1e21_V_per_m2": 24.1, "asymmetry": 0, "Vzz_axis": "along c (towards a neighbouring Ca)"}}}, "structure": {"cell": {"a": 4.893, "c": 28.476}, "sites": [["Ba", "3a", 0, 0, 0], ["Ca", "3b", 0, 0, 0.5], ["Au", "6c", 0, 0, 0.1328], ["Au", "6c", 0, 0, 0.3985], ["Sn", "6c", 0, 0, 0.2399]], "relaxed_in": "r²SCAN", "starting_structure": "a calculated one from the Alexandria database"}, "ground_state": {"method": "r²SCAN", "program": "dft", "energy_above_hull_meV_per_atom": 110, "magnetic_order": "none"}, "notes_on_the_results": {"notes": ["The parameters are for atoms at rest. Velocities are for the γ ray of 77.3 keV. The splitting has the sign of eQVzz, for the ground level's tabulated quadrupole moment Q of +547 mb (Stone, IAEA, INDC(NDS)-0833, 2021). A site's number counts its element's sites in the structure's order.", "At Au1 the isomer shift comes out as +3.84 mm/s.", "At Au2 the isomer shift comes out as +5.53 mm/s.", "By Löwdin's projections in the DFT code, Au1's d orbitals hold 9.71 electrons, and dxy + dx²−y² − (dxz + dyz)/2 − dz² is −0.01, with z along the axis of Vzz; Au2's d orbitals hold 9.69 electrons, and dxy + dx²−y² − (dxz + dyz)/2 − dz² is −0.01, with z along the axis of Vzz. These counts move charge from anions to cations, so they compare only between sites with like neighbours, and to about 0.03 electron. A positive imbalance makes Vzz more positive, but uneven p orbitals, which aren't counted, often outweigh it.", "The isomer shift is against a source in Pt, from the density at the nucleus by a straight line that is fitted to the measured shifts of 12 sites. It misses those by nearly a fifth of their range, so the shift isn't given as a value.", "The remaining notes are on the crystal's structure and ground state.", "Started from a learned potential's guess instead, DFT relaxes the crystal into another form, with space group R-3m and 25.35 Å³ per atom, which is 7 meV per atom lower, and which the energy above the hull doesn't count."]}, "run_times": {"this_property": ["r²SCAN single point with electric field gradients (8 atoms, 2,646 k-points): 62 s on 4 vCPUs (Intel Xeon).", "r²SCAN single point with electric field gradients on a coarser k-mesh as a check (8 atoms, 1,323 k-points): 27 s on 4 vCPUs (Intel Xeon).", "r²SCAN single point (8 atoms, 500 k-points): 25 s on 4 vCPUs (AMD EPYC).", "Together these used 7.6 vCPU-minutes."]}}